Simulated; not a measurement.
{"step": "SiCl3N(CH3)2* → N(CH3)2* + SiCl3*", "face": "NbSi₂(10-12)", "about": "Part of a network of reactions for the thermal atomic layer deposition of NbSi2 on itself. The slab was cut from the crystal at rev-vdW-DF2's lattice (a = 4.810, c = 6.607 Å), and is 7.6 Å thick, with its lowest 52% of atoms held and Si outermost. In rev-vdW-DF2 it had the lowest surface energy, by only 1 to 3%, of 24 endings of 6 low-index faces that aren't polar, each in its smallest cell, at chemical potentials midway between those of the film's equilibria with its two neighbouring solids. In rev-vdW-DF2's tests of this slab with Cl, CO and an adatom, a finer k-mesh than the energies' moved an energy of adsorption by up to 0.006 eV (0.5%), a wider cell (where the site was the same) by 0.01 eV (1.0%), and more held layers by 0.03 eV (2.5%), where the percentages are of those energies' mean size.", "method": "Plane-wave PAW DFT in our DFT code. rev-vdW-DF2 made the structures and vibrations, from starts that learned potentials proposed, and r²SCAN+rVV10, optB88-vdW and RPBE are single points on those structures. optB88-vdW is close kin to rev-vdW-DF2, so their agreement shows little, and RPBE has no dispersion, so it binds large fragments too weakly. A star marks what is adsorbed. Each fragment is alone in its cell on a clean face, where a film that grows is crowded and rough. Energies are electronic, with no zero-point energy unless they say so. The slab is Nb27Si60, with its lowest 45 atoms held, in a cell of 1.53 nm² by 25 Å, with a dipole correction. Its k-mesh is 2×2 shifted for structures and 3×3 shifted for energies, which are extrapolated from a Gaussian smearing of 0.2 eV. Each energy had a search for lower electronic states. rev-vdW-DF2's also tested for a magnet, and the other methods have spin only where it found one. Wavenumbers are with the slab held still, so by the reduced mass the stretch of a bond to one of its atoms is too low, by up to about half where that atom is much the lighter. Reactants and products are each at their lowest found, and apart, from runs that aren't among those timed here. For a metal complex that any cycle doses, a whole silane, H2, O2, O3 and N2O, that is only among the forms in which it lands from the gas. Free molecules and solids were relaxed in rev-vdW-DF2 too, in cells and meshes of their own, and each method has one cutoff for them and the slab. Atoms count as bonded within 1.22 times the sum of their covalent radii plus 0.1 Å, and hollows of different stacking aren't told apart.", "search": "The learned potential PET-MAD began 36 scans and 80 guesses with the bonds half made, and refined the lowest, which it also tried at 24 other places. Another learned potential climbed from 32 copies of the lowest tops. DFT tried 3 of the lowest paths, and a lower one may exist. Moves between sites and conformers are taken to be faster than the step. One calculator jumped between all these structures, which is the likely cause of any warning on its trajectory's energy.", "known_errors": ["Against 15 barriers of small molecules on Ru, Rh, Ir and NiAl, derived from measurements (three are those of functionals that match molecular beams, one of them RPBE), the mean absolute error was 0.41 eV (46% of the mean size) in rev-vdW-DF2, 0.50 (55%) in r²SCAN+rVV10, 0.35 (39%) in optB88-vdW and 0.16 (18%) in RPBE. On average rev-vdW-DF2 put the 7 from the gas 0.56 eV (77%) too low, the 5 splittings on the surface 0.29 eV (31%) too low and the 3 recombinations 0.28 eV (22%) too high. In rev-vdW-DF2, 29 differences between them of over 0.2 eV (0.87 on average) were 58% off, and 86% had the right sign. So rev-vdW-DF2 missed our pass mark (0.2 eV and 25%, with differences under 50% off and 85% right in sign). RPBE met it. Trends between faces are barely tested. No measured case had a halogen, a precursor or a large ligand, or was on Mo or a silicide.", "A random 162 steps were searched again on PET-MAD alone, about three times as hard and from another seed. In rev-vdW-DF2 its top was over 0.1 eV lower (about 14% of a typical barrier) in 24, and that much higher in 11. Only 10 of the lower ones were converged saddles that lead to the products, and those were at most 0.5 eV lower.", "As a test of the program alone, VASP made r²SCAN+rVV10 single points on the same structures for 1099 steps of smaller fragments without spin. Its barriers differed from our DFT code's by a mean 0.004 eV (0.6% of their mean size), and by at most 0.03."], "outcome": "The top is a saddle that was converged on DFT's forces, with a negative curvature along its mode. DFT relaxations from its two sides gave the structures before and after it. Those could stop at 0.05 eV/Å, so either may be a shelf and no true minimum.", "top_above_the_reactants_eV": {"rev-vdW-DF2": 1.13, "r²SCAN+rVV10": 1.34, "optB88-vdW": 1.22, "RPBE": 1.61, "range": "0.48 eV, 36% of their mean size (0.21 eV without RPBE)"}, "top_above_the_free_molecule_eV": {"rev-vdW-DF2": 0.41, "r²SCAN+rVV10": 0.61, "optB88-vdW": 0.39, "RPBE": 2.0, "range": "1.61 eV, 189% of their mean size (0.22 eV without RPBE)", "signs": "agree"}, "reaction_energy_eV": {"rev-vdW-DF2": -0.95, "r²SCAN+rVV10": -0.87, "optB88-vdW": -0.81, "RPBE": -0.53, "range": "0.42 eV, 53% of their mean size (0.14 eV without RPBE)", "signs": "agree"}, "rates": {"about": "By transition-state theory, at kT/h over the highest in free energy of the top and the two sides, with no tunnelling, diffusion or count of equivalent paths. Where two fragments meet, a constant is per site, and is to be multiplied by both coverages. The adsorbate's atoms vibrate harmonically on a rigid slab, with imaginary modes and those under 50 cm⁻¹ raised to that, which understates the entropy of what is loosely bound.", "°C": [200, 300, 400], "forward": {"rev-vdW-DF2_zero_point_change_to_the_top_eV": -0.06, "rev-vdW-DF2_prefactor_over_the_top_at_300_°C_per_s": "1.1e+12", "log10_rate_constant_per_s": {"rev-vdW-DF2": [0.6, 2.6, 4.0], "r²SCAN+rVV10": [-1.6, 0.8, 2.5], "optB88-vdW": [-0.4, 1.8, 3.4], "RPBE": [-4.6, -1.6, 0.4], "range": [5.2, 4.2, 3.6], "range_without_RPBE": [2.2, 1.8, 1.5]}}, "backward": {"rev-vdW-DF2_zero_point_change_to_the_top_eV": -0.03, "rev-vdW-DF2_prefactor_over_the_top_at_300_°C_per_s": "5.4e+12", "log10_rate_constant_per_s": {"rev-vdW-DF2": [-9.2, -5.3, -2.6], "r²SCAN+rVV10": [-10.5, -6.4, -3.5], "optB88-vdW": [-8.6, -4.9, -2.2], "RPBE": [-9.8, -5.8, -3.0], "range": [1.9, 1.5, 1.3], "range_without_RPBE": [1.9, 1.5, 1.3]}}, "from_the_gas": {"about": "Of an ideal gas that is trapped at every collision, and then either leaves or takes this step, on 15 sites a nm².", "collisions_per_site_and_s_at_10_Pa": [6000.0, 5500.0, 5100.0], "log10_chance_per_collision": {"rev-vdW-DF2": [-10.2, -9.3, -8.6], "r²SCAN+rVV10": [-12.3, -11.0, -10.1], "optB88-vdW": [-9.9, -9.1, -8.4], "RPBE": [-27.1, -23.3, -20.5], "range": [17.2, 14.2, 12.1], "range_without_RPBE": [2.4, 1.9, 1.7]}}}, "in_rev-vdW-DF2": {"apart": {"SiCl3N(CH3)2*": "no bond to the slab", "N(CH3)2*": "N to 1 Nb and 1 Si", "SiCl3*": "Si to 1 Nb; Cl to 1 Nb"}, "along_the_path": {"before": {"eV_against_the_top_on_the_structures_mesh": -1.07, "parting_N5–Si10_Å": 1.74, "bonded": "no bond to the slab"}, "top": {"eV_against_the_top_on_the_structures_mesh": 0.0, "parting_N5–Si10_Å": 2.46, "bonded": "N to 1 Si; Si to 1 Si; Cl to 1 Nb"}, "after": {"eV_against_the_top_on_the_structures_mesh": -0.68, "parting_N5–Si10_Å": 3.19, "bonded": "N to 2 Si; Si to 1 Si; Cl to 1 Nb"}}, "at_the_top": {"bonds_to_the_slab_Å": {"N5–Si(s)": [1.85], "Si10–Si(s)": [2.46], "Cl12–Nb(s)": [2.74]}, "own_bonds_Å": {"C1–N5": 1.46, "N5–C6": 1.45, "Si10–Cl11": 2.13, "Si10–Cl12": 2.19, "Si10–Cl13": 2.1}, "bader_charge_e": -1.06, "bader_charges_e": {"C1": 0.31, "N5": -1.36, "C6": 0.33, "Si10": 1.73, "Cl11": -0.73, "Cl12": -0.71, "Cl13": -0.71}, "work_function_eV": {"clean": 4.98, "with_it": 5.01}, "d_band_centre_of_the_bonded_atoms_when_clean_eV": 0.64, "largest_move_of_a_slab_atom_Å": 0.3, "wavenumbers_cm-1": "129i 33 48 63 82 95 116 152 161 178 192 221 230 249 260 269 289 370 422 475 502 907 1030 1055 1099 1138 1216 1379 1399 1405 1416 1424 1441 2847 2861 2935 2956 3002 3011", "structure_Å": "C1 0.00 0.00 2.33; H2 -0.11 -0.10 3.42; H3 1.00 0.42 2.12; H4 -0.05 -1.01 1.87; N5 -1.05 0.87 1.81; C6 -2.37 0.50 2.30; H7 -2.40 0.65 3.40; H8 -2.60 -0.56 2.09; H9 -3.15 1.12 1.84; Si10 -0.34 3.19 2.24; Cl11 0.65 5.06 2.46; Cl12 -2.42 3.85 2.09; Cl13 -0.17 2.57 4.24; Si(s) -0.65 1.78 0.25; Nb(s) -2.32 3.74 -0.65"}}, "notes": ["SiCl3N(CH3)2* is taken as it lands from the gas, with no full bond from its Si to the slab. A form with one may be much lower, and may be the one in which it lands on another face.", "In RPBE the reactant lies above the free molecule at this structure, so that method's rates here mean little."], "run_times": ["a search for a fragment's poses with the learned potential PET-MAD (100 atoms): 760 s on 16 vCPUs (AMD EPYC).", "a search for a step's saddles with the learned potential PET-MAD (100 atoms): 3,417 s on 16 vCPUs (AMD EPYC).", "rev-vdW-DF2 search for a saddle and its ends in our DFT code, with the learned potential PET-MAD choosing the steps, 2 runs (100 atoms): 1,017 to 1,137 s each on 16 vCPUs (Intel Xeon).", "rev-vdW-DF2 relaxation of a slab in our DFT code (87 atoms): 33 s on 16 vCPUs (AMD EPYC).", "rev-vdW-DF2 single point on a slab in our DFT code, with a search for lower electronic states, 3 runs (87 to 100 atoms): 16 to 248 s each on 16 vCPUs (AMD EPYC).", "r²SCAN+rVV10 single point on a slab in our DFT code, with a search for lower electronic states, 2 runs (87 to 100 atoms): 89 to 236 s each on 16 vCPUs (AMD EPYC, Intel Xeon).", "optB88-vdW single point on a slab in our DFT code, with a search for lower electronic states, 2 runs (87 to 100 atoms): 48 to 75 s each on 16 vCPUs (AMD EPYC, Intel Xeon).", "RPBE single point on a slab in our DFT code, with a search for lower electronic states, 2 runs (87 to 100 atoms): 24 to 90 s each on 16 vCPUs (AMD EPYC, Intel Xeon).", "searches for saddles and their ends with a learned potential, and not DFT (100 atoms): 23 s on one shared H100.", "rev-vdW-DF2 force constants of an adsorbate by finite differences in our DFT code, 3 runs (100 atoms): 378 to 585 s each on 16 vCPUs (AMD EPYC)."]}